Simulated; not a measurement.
{"formula": "Sc2Ag", "space_group": "I4/mmm", "property": "relaxed structure and formation energy", "method": {"name": "r²SCAN", "program": "dft", "known_error": "On alloys and other crystals with few anions or none in our tests, it missed measured formation enthalpies by 0.05 eV per atom and volumes by 1.5% on average. Its competing phases and elements may have used any of our builds. Put on one zero, their energies agreed within 0.13 meV per atom in nine of ten, but about one magnetic run in fifty ended in another state."}, "notes": ["A learned potential took the relaxation's first steps, and DFT finished it. No distortion of lower symmetry was looked for, except any that an order of spins or orbitals brings, so the crystal may be unstable against one.", "The hull is built from a list of measured and predicted phases of these elements, in the same method. Most of those were relaxed by a learned potential and then loosely by DFT, which in a few left the potential's cell as it was.", "In our tests the cohesive energies of 22 transition metals missed by 0.4 eV per atom on average, and a compound carries its elements' errors in proportion.", "The states at the Fermi level are averaged over about 0.1 eV.", "The formation energy is relative to hcp Sc (ferromagnetic in r²SCAN, unlike the real metal; the moments lower that metal by about 40 meV per Sc atom) and fcc Ag.", "r²SCAN can give a metal moments that are too large, or that the real one lacks, and can choose the wrong order."], "caution": "Some of these results are doubtful; see the notes after them.", "structure": {"cell": {"a": 3.419, "c": 11.081}, "sites": [["Sc", "4e", 0, 0, 0.3467], ["Ag", "2a", 0, 0, 0]], "relaxed_in": "r²SCAN", "before_relaxation": {"source": "a calculated one from the Alexandria database", "space_group": "I4/mmm", "cell": {"a": 3.345, "c": 11.75}, "sites": [["Sc", "4e", 0, 0, 0.3454], ["Ag", "2a", 0, 0, 0]]}}, "values": {"formation_energy_eV_per_atom": -0.157, "energy_above_hull_meV_per_atom": 38, "cohesive_energy_eV_per_atom": 3.8, "band_gap_eV": 0.0, "states_at_fermi_level_per_eV_per_atom": 0.82, "unenhanced_sommerfeld_coefficient_mJ_per_K2_per_mol_of_atoms": 1.94, "density_g_per_cm3": 5.07, "volume_Å3_per_atom": 21.59, "magnetic_order": "ferromagnetic", "kind_of_order_is_decided_in_this_method": false, "net_moment_μB_per_formula_unit": 1.69, "dimensions_of_bonding": 3, "is_polar": false, "nearest_neighbours_Å": {"Sc–Ag": 2.95}, "neighbours": {"Sc": "4 Ag at 2.95 Å and 9 Sc (4 at 3.23, 1 at 3.40 and 4 at 3.42 Å)", "Ag": "8 Sc at 2.95 Å and 4 Ag at 3.42 Å"}, "lowest_mixture_of_other_formulas": [{"formula": "ScAg", "space_group": "Pm-3m", "share_of_atoms": 0.667, "formation_energy_eV_per_atom": -0.266, "structure_is_from": "the Materials Project"}, {"formula": "Sc", "share_of_atoms": 0.333}], "energy_above_that_mixture_meV_per_atom": 20}, "notes_on_the_results": {"notes": ["The crystal lies 38 meV per atom above another structure of this formula, one from Alexandria in space group Fd-3m. That structure has a formation energy of −0.195 eV per atom and 21.6 Å³ per atom, and is listed with 24 atoms in its primitive cell. On its own mesh of k-points, that structure's gap is zero in r²SCAN.", "The magnetic order is undecided, since the lowest states are too close to rank with confidence."]}, "run_times": {"relaxation_and_ground_state": ["The learned potential PET-MAD, first guess at the structure, which DFT may not use (3 atoms): 9 s on 4 vCPUs (AMD EPYC).", "r²SCAN single point, 7 runs: from 6 s (3 atoms, 147 k-points, spin-polarised) to 17 s (6 atoms, 392 k-points, spin-polarised, light settings) on 4 vCPUs (Intel Xeon), summing to 71 s.", "r²SCAN single point, 4 runs (spin-polarised): from 12 s to 24 s (both of those: 6 atoms, 400 k-points, light settings) on 16 vCPUs (Intel Xeon), summing to 80 s.", "r²SCAN relaxation, 2 runs (3 atoms, 576 k-points, spin-polarised): 12 s (2 steps) and 19 s (9 steps) on 4 vCPUs (Intel Xeon).", "r²SCAN relaxation, 3 runs (spin-polarised): from 14 s (6 atoms, 288 k-points, 6 steps) to 31 s (6 atoms, 288 k-points, 10 steps) on 16 vCPUs (Intel Xeon), summing to 75 s.", "r²SCAN single point, 4 runs (spin-polarised, light settings): from 30 s (3 atoms, 800 k-points) to 50 s (6 atoms, 400 k-points) on 4 vCPUs (Intel Xeon), summing to 2.7 min.", "r²SCAN single point (12 atoms, 256 k-points, spin-polarised, light settings): 32 s on 16 vCPUs (Intel Xeon).", "r²SCAN single point with band energies (3 atoms, 3,200 k-points, bands at 278 k-points, spin-polarised): 17 s on 16 vCPUs (Intel Xeon).", "Together these used 73 vCPU-minutes."]}}